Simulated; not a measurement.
{"formula": "Dy(SeO3)Cl", "space_group": "Pnma", "property": "vacancy", "of": {"defect": "Cl vacancy", "charge": 0}, "method": {"name": "r²SCAN supercell, relaxed in a fixed cell", "program": "our DFT code", "known_error": "In 25 pure metals the vacancy's energy was 0.3 eV from the measured one on average and up to 1.1 eV off, and five vacancies other than O's in compounds with a gap were 0.2 to 1.1 eV too low; no alloy or metallic compound was checked, and of magnetic compounds only two oxides, whose O vacancies were 0.3 and 0.9 eV too high."}, "notes": ["It is in a supercell of 72 atoms that repeats every 10.1 Å.", "The 4f electrons of Dy are held in the core, so a vacancy's electrons or holes can't change their number here. If they do in the real crystal, the vacancy takes less energy.", "In the compound the chemical potential of Cl is at most its element's, and wherever it is lower, the vacancy costs less by as much.", "Only the neutral defect was calculated, though in a crystal with a gap a charged one may cost less.", "The remaining notes are on the crystal's structure and ground state.", "Dy is calculated as trivalent, with its 4f electrons held in the core, so their moment and levels are left out. Its PAW file is pslibrary's, regenerated with an added f projector that was set by agreement with VASP.", "The gap in r²SCAN is usually too narrow, but the 4f levels that are left out, above all Pr's and Tb's, can really lie inside a wide gap, and make the real one narrower still."], "structure": {"cell": {"a": 7.286, "b": 6.938, "c": 8.79}, "sites": [["Dy", "4c", 0.1035, 0.25, 0.0385], ["Se", "4c", 0.2113, 0.25, 0.6323], ["Cl", "4c", 0.436, 0.25, 0.1846], ["O", "4c", 0.2504, 0.25, 0.8198], ["O", "8d", 0.1407, 0.573, 0.0691]], "relaxed_in": "r²SCAN", "starting_structure": "a calculated one from the Materials Project"}, "values": {"formation_energy_with_its_atom_put_in_its_element_eV": 4.86, "the_same_with_no_atom_moved_eV": 4.89, "element_as": "Cl₂ molecules", "change_of_net_moment_without_4f_moments_muB": 1.0}, "ground_state": {"method": "r²SCAN", "program": "our DFT code", "energy_above_hull_meV_per_atom": 0, "magnetic_order_without_4f_moments": "none"}, "notes_on_the_results": {"notes": ["Relaxing moves the nearest atoms: 2 Dy by 0.03 Å inwards on average.", "The crystal's gap in r²SCAN is 5.00 eV, and the vacancy leaves 1.0 electrons in it, about 4.0 eV above the valence band. Its empty levels lie down to about 0.1 eV under the conduction band.", "A learned potential (PET-OMat) gave DFT its first guess. It also pushed the atoms around this vacancy to look for other minima, and the lowest that it reached in that way led DFT to the same energy as another starting structure."]}, "run_times": {"this_property": ["The learned potential PET-OMat, relaxations of a supercell with a vacancy (71 atoms, 1 defect position): 2.1 min on 16 vCPUs (AMD EPYC).", "Our DFT code, r²SCAN relaxation in a fixed cell, 5 runs (6 k-points): from 29 s (72 atoms, 5 steps) to 87 s (71 atoms, spin-polarised, 7 steps) on 16 vCPUs (AMD EPYC), summing to 5.0 min.", "Our DFT code, r²SCAN single point, 6 runs (71 atoms, spin-polarised): from 37 s (6 k-points) to 2.4 min (18 k-points) on 16 vCPUs (AMD EPYC), summing to 6.0 min.", "Our DFT code, r²SCAN single point, 2 runs (24 atoms): 16 s (18 k-points) and 34 s (54 k-points) on 4 vCPUs (AMD EPYC).", "Together these used 3.5 vCPU-hours.", "Its runs, timed or not, include those on the perfect crystal, but not any shared ones behind its element's energy."]}}